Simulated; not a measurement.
{"material": "amorphous Si₉₄Ge₆ oxide", "nominal_atomic_percent": {"Ge": 2.0, "O": 66.67, "Si": 31.33}, "how_its_cells_were_made": "The learned potential PET-MAD-S 1.6 cooled 6 melts of about 99 atoms (starting temperature 4200 to 4500 K) at 92 to 99 K/ps, with its pressure corrected to DFT's, to 45% of their starting temperature, and then to 300 K in a few ps. VASP, in r²SCAN+rVV10 without spin, then relaxed each glass's atoms and volume at 0 K. Springs kept the hot anions from pairing. So fast a quench leaves more disorder than a real glass has, and the composition may really crystallise or unmix.", "cells": 6, "density": {"method": "The volume that VASP's r²SCAN+rVV10 gave after the learned potential's quench.", "known_error": "It was 4% from the measured density (root mean square) in 45 oxide glasses and dense films.", "caution": "Some of these results are doubtful; see the notes after them.", "g_per_cm3": 2.28, "notes_on_the_results": {"caution": ["In cell 4, 12% of the volume lies over 2.2 Å from any atom, where another cell of this glass has 4%. Such holes can put the density, the conductivity and the dielectric constants far under a dense film's."]}}, "thermal_conductivity": {"method": "Calculated by the harmonic theory of Allen and Feldman, in r²SCAN+rVV10 without spin, by our plane-wave PAW DFT code. That relaxed each cell's atoms again at its volume, to 0.003 eV/Å, and found its force constants by perturbation theory, at 500 eV and Γ. They were interpolated to 4×4×4 wavevectors, with the long-ranged forces of the Born charges. A mode's diffusivity sums its couplings to the others by the heat flux, and we gave that sum's delta function a Gaussian's standard deviation of 1.5 meV, which is four spacings of the lower half of the modes. The modes have Bose–Einstein statistics, and the structure is frozen at every temperature. Anharmonicity, the long free paths of sound waves, any electrons' heat and a film's interfaces are left out.", "known_error": "It usually reads low, and it failed its check on films. For about 55 bulk oxide glasses at room temperature, it gave a median 0.8 of the measured value, and 0.65 to 1.1 for eight in ten. About a quarter of those were measured as diffusivities, which we multiplied by our own heat capacities. For 19 oxide and nitride films the median was 0.8 too, but that range was 0.5 to 1.6, and it predicted the changes between one laboratory's films no better than assuming none. In–Zn and In–Ga–Zn oxides read 0.45 to 0.75, and no oxide of Hf or Zr could be checked. Other temperatures are nearly unchecked, and the cold values can be much lower still, as Si₃N₄'s was at 100 K.", "numerical_tests": "In tests on three to fourteen oxide cells each, other k-points, a higher cutoff or HSE06 moved the value at 300 K by under 2%. Twice the atoms moved Al₂O₃'s by 2%, and SiO₂'s by −1 ± 8%. VASP's force constants, with our own sum, agreed within 3% in two cells.", "cautions": ["Some of these results are doubtful; see the notes after them."], "at_300_k_w_per_m_k": 0.898, "its_standard_error_over_the_cells": 0.02, "by_cell_at_300_k_w_per_m_k": {"1": 0.913, "2": 0.82, "3": 0.94, "4": 0.862, "5": 0.866, "6": 0.986}, "thermal_diffusivity_at_300_k_mm2_per_s": 0.557, "by_temperature_w_per_m_k": {"100 K": 0.46, "150 K": 0.632, "200 K": 0.749, "250 K": 0.834, "300 K": 0.898, "400 K": 0.986, "500 K": 1.04, "600 K": 1.08}, "notes_on_the_results": {"cautions": ["In cell 3, some interpolated modes away from Γ are imaginary, and are left out."]}}, "minimum_thermal_conductivity": {"method": "Cahill and Pohl's formula, for comparison, with the speeds of sound from Voigt's averages of VASP's r²SCAN+rVV10 elastic constants. For those a learned potential proposed how the ions follow a strain.", "known_error": "For about 75 oxides and nitrides, the value at 300 K was a median 1.0 times the measured one, and 0.7 to 1.6 for eight in ten. Such cells' Young's moduli average about a fifth under the measured ones, so the speeds are probably a tenth low.", "longitudinal_and_transverse_speeds_km_per_s": [5.79, 3.47], "at_300_k_w_per_m_k": 1.0, "at_high_temperature_w_per_m_k": 1.2}, "thermodynamics": {"method": "Our harmonic sums over the same r²SCAN+rVV10 modes of our DFT code, at constant volume.", "known_error": "They weren't checked against measurements. They leave out anharmonicity, expansion, the glass transition and the configurational entropy.", "heat_capacity_j_per_g_k": {"100 K": 0.253, "150 K": 0.397, "200 K": 0.518, "250 K": 0.621, "300 K": 0.708, "400 K": 0.841, "500 K": 0.933, "600 K": 0.995}, "vibrational_entropy_at_300_k_j_per_k_and_mole_of_atoms": 14.2, "zero_point_energy_mev_per_atom": 104.0}, "vibrations": {"method": "Our sums over the same harmonic r²SCAN+rVV10 modes and Allen–Feldman diffusivities of our DFT code, with the cells pooled. A participation ratio is 1 where all atoms share a mode's energy equally.", "known_error": "They weren't checked against measurements. In four cells of various glasses, VASP's wavenumbers agreed within about 5 cm⁻¹ (root mean square). So small a cell describes the lowest band poorly, and overstates a localised mode's participation ratio.", "columns": ["per cent of the modes", "their mean diffusivity in mm²/s", "per cent of the conductivity at 300 K", "their mean participation ratio at Γ", "per cent of the infrared intensity at Γ, by the Born charges of every cell"], "by_wavenumber_per_cm": {"0 to 100": [6.2, 1.019, 18.9, 0.49, 0.0], "100 to 200": [11.3, 0.867, 28.4, 0.51, 0.2], "200 to 300": [12.0, 0.644, 20.8, 0.48, 0.9], "300 to 400": [13.2, 0.449, 14.2, 0.49, 4.0], "400 to 500": [11.5, 0.317, 7.7, 0.45, 10.0], "500 to 600": [5.1, 0.274, 2.4, 0.39, 2.7], "600 to 700": [5.1, 0.354, 2.6, 0.35, 2.5], "700 to 800": [6.8, 0.285, 2.2, 0.29, 4.1], "800 to 900": [6.9, 0.164, 1.1, 0.23, 5.6], "900 to 1000": [3.6, 0.056, 0.1, 0.08, 13.9], "1000 to 1100": [8.6, 0.154, 0.7, 0.21, 42.4], "1100 to 1200": [7.4, 0.255, 0.7, 0.24, 11.4], "1200 to 1300": [2.3, 0.235, 0.2, 0.11, 2.3]}}, "dielectric_response": {"method": "Perturbation theory in r²SCAN+rVV10 by our DFT code, on a shifted 2×2×2 mesh, with the ions' part from the harmonic modes at Γ. One soft mode can dominate that part in a cell, so these are medians over every cell.", "known_error": "These weren't themselves checked against measurements. In 356 oxide cells both constants were a median 2% above those of a method in VASP, whose static constant erred by about 25% against measured oxides. That one was 1.6 to 1.8 times too high for five of nine films with much La or Zr, and only 0.4 to 0.6 of the four highest measured constants, those of Nb₂O₅, SrTa₂O₆, LaLuO₃ and a bismuth borate.", "electronic_dielectric_constant": 2.15, "static_dielectric_constant": 3.87, "mean_born_charges_e": {"Ge": 3.11, "O": -1.59, "Si": 3.19}}, "run_times": ["r²SCAN+rVV10 relaxation, perturbation theory with a field and Allen–Feldman sums in our DFT code, 6 runs (99 atoms): 406 to 809 s each on 16 vCPUs (AMD EPYC)."]}